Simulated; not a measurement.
{"formula": "PtPdAl3", "space_group": "P-3m1", "property": "random alloy", "of": {"alloy": "(Pt1-xPdx)2Al3", "x": 0.5}, "method": {"name": "r²SCAN on a special quasirandom cell of 60 atoms, at 0 K and without the entropy of mixing", "program": "The DFT code, and icet 4.0 for the arrangement", "known_error": "We have no test on such alloys, and in our tests on eight alloys of two metals, the mixing energy missed the measured or fitted one by 17 meV per atom on average, and by 48 in Cu–Au."}, "notes": ["Neither end member was found to have moments, and the cell was calculated without spin.", "The distances are means over each shared site's 11 nearest atoms.", "The formation energy is relative to fcc Pd (ferromagnetic in r²SCAN, unlike the real metal; the moments lower it by about 10 meV per atom), fcc Pt and fcc Al."], "structure": {"cell": {"a": 4.217, "c": 5.168}, "sites": [[{"Pt": 0.5, "Pd": 0.5}, "2d", "1/3", "2/3", 0.1613], ["Al", "1a", 0, 0, 0], ["Al", "2d", "1/3", "2/3", 0.6468]], "relaxed_in": "r²SCAN", "starting_structure": "one between the relaxed Pt2Al3 and Pd2Al3, both begun in the structure of Pt2Al3, which is a calculated one from the Materials Project"}, "values": {"mixing_energy_meV_per_atom": -1.6, "interaction_parameter_eV_per_shared_site": -0.016, "formation_energy_eV_per_atom": -0.945, "density_g_per_cm3": 7.98, "volume_Å3_per_atom": 15.92, "volume_above_vegards_law_percent": 0.0, "mean_nearest_neighbour_distances_Å": {"Pt–Pt": 2.98, "Pt–Pd": 2.95, "Pt–Al": 2.59, "Pd–Pd": 2.93, "Pd–Al": 2.6}}, "ground_state": {"method": "r²SCAN", "program": "dft", "energy_above_hull_meV_per_atom": 5}, "notes_on_the_results": {"notes": ["Among measured and predicted phases the hull is of PtAl2 (Fm-3m) and PdAl (P2_13), and lies 7 meV per atom below the end members in this structure, from which the mixing energy is taken.", "The mixing energy takes the end members on the cell's own k-points, and would be −1.8 meV per atom with them on their usual meshes. In our tests on small cells of metals, the k-points left errors of up to 4 meV per atom in the mixing energy.", "The structure is the supercell's average, in Pt2Al3's symmetry, and the atoms lie up to 0.06 Å from its sites. A learned potential took the relaxation's first steps, and DFT finished it.", "Another structure of this formula, one from OQMD in space group P3m1, lies 4 meV per atom below the crystal, which counts as a tie, and has nearly the same volume."]}, "run_times": {"this_property": ["r²SCAN single point, 10 runs (5 atoms): from 2 s (525 k-points, light settings) to 12 s (525 k-points, spin-polarised, light settings) on 4 vCPUs (AMD EPYC), summing to 58 s.", "r²SCAN single point, 3 runs: from 13 s (5 atoms, 1,440 k-points) to 4.7 min (60 atoms, 120 k-points) on 16 vCPUs (AMD EPYC), summing to 5.1 min.", "r²SCAN relaxation, 2 runs (5 atoms): 8 s (525 k-points, 4 steps) and 14 s (486 k-points, 5 steps) on 4 vCPUs (AMD EPYC).", "r²SCAN relaxation, 3 runs: from 7 s (5 atoms, 1,152 k-points, 3 steps) to 6.6 min (60 atoms, 48 k-points, 4 steps) on 16 vCPUs, summing to 6.9 min.", "r²SCAN single point with band energies, 2 runs (5 atoms, 800 k-points, bands at 330 k-points): 10 to 11 s each on 4 vCPUs (AMD EPYC).", "r²SCAN single point with density of states (5 atoms, 288 k-points, 2,304-point k-mesh for the density of states): 7 s on 4 vCPUs (AMD EPYC).", "r²SCAN+SOC single point with density of states (5 atoms, 288 k-points, 2,304-point k-mesh for the density of states): 13 s on 16 vCPUs (AMD EPYC).", "The learned potential PET-MAD, first guess at the structure, which DFT may not use (5 atoms): 12 s on 4 vCPUs (AMD EPYC).", "The learned potential PET-MAD, relaxations of the shaken end members, with the choice of their supercell (60 atoms): 22 s on 4 vCPUs (AMD EPYC).", "icet and the learned potential PET-MAD, search for a special quasirandom structure, and its relaxation to start DFT from (60 atoms): 22 s on 4 vCPUs (AMD EPYC).", "Together these used 3.4 vCPU-hours.", "Of these, the runs added for a random alloy's supercell (methods run: r²SCAN, a learned potential) used 3.4 vCPU-hours.", "A calculation may also rest on runs that weren't added for it.", "Its runs, timed or not, include those on its pure end members."]}}